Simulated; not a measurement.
{"material": "amorphous Hf₆₅Pb₂₅Si₁₀ oxide", "nominal_atomic_percent": {"Hf": 23.64, "O": 63.64, "Pb": 9.09, "Si": 3.64}, "how_its_cells_were_made": "The learned potential PET-MAD-S 1.6 cooled 6 melts of about 100 atoms (starting temperature 4200 to 4500 K) at 92 to 99 K/ps, with its pressure corrected to DFT's, to 45% of their starting temperature, and then to 300 K in a few ps. VASP, in r²SCAN+rVV10 without spin, then relaxed each glass's atoms and volume at 0 K. Springs kept the hot anions from pairing. So fast a quench leaves more disorder than a real glass has, and the composition may really crystallise or unmix.", "cell": "Number 2 of 6. One cell's values scatter about the glass's.", "atoms_in_the_cell": {"Hf": 24, "O": 63, "Pb": 9, "Si": 3}, "structure": {"method": "A learned potential's quench, last relaxed in r²SCAN+rVV10 by our DFT code.", "cubic_cell_side_angstrom": 11.07, "positions_angstrom": {"Hf": [[5.16, 0.66, 0.22], [8.67, 2.84, 3.58], [2.61, 8.08, 9.38], [6.39, 3.97, 1.52], [7.77, 9.67, 3.7], [8.42, 3.88, 6.85], [2.06, 5.11, 10.6], [2.83, 2.19, 9.24], [8.35, 6.65, 4.88], [5.27, 2.22, 7.07], [5.77, 7.33, 2.68], [10.31, 4.21, 1.12], [1.26, 10.3, 0.68], [2.63, 2.33, 1.41], [5.35, 5.08, 9.05], [6.47, 8.47, 10.3], [5.47, 1.61, 3.59], [6.58, 7.65, 7.13], [0.08, 5.1, 4.12], [3.49, 4.88, 3.14], [4.85, 10.13, 7.82], [7.45, 2.46, 9.91], [1.78, 7.35, 2.04], [10.69, 3.19, 9.22]], "O": [[9.02, 4.71, 4.74], [10.62, 3.38, 3.06], [5.04, 8.72, 6.43], [8.82, 2.32, 5.56], [3.67, 6.02, 9.59], [10.38, 7.02, 4.76], [6.4, 3.79, 5.89], [7.16, 0.49, 4.15], [4.41, 0.62, 2.18], [1.35, 9.67, 9.77], [2.59, 5.4, 1.44], [1.85, 5.93, 3.94], [4.47, 3.12, 2.25], [7.87, 7.59, 3.13], [3.75, 7.31, 2.98], [4.12, 4.71, 5.05], [6.74, 3.11, 3.4], [10.42, 11.02, 0.35], [7.81, 8.49, 5.66], [5.67, 1.42, 9.45], [3.09, 0.86, 10.85], [10.1, 4.54, 7.8], [3.42, 3.42, 10.77], [11.01, 5.86, 2.12], [8.97, 2.25, 8.31], [1.57, 0.73, 2.04], [6.26, 6.31, 4.75], [0.87, 1.58, 9.09], [9.79, 9.61, 4.22], [1.5, 6.92, 8.14], [8.42, 10.04, 1.82], [1.76, 7.15, 10.96], [6.81, 3.52, 8.2], [4.49, 8.94, 9.5], [6.51, 2.04, 0.84], [5.39, 5.37, 2.48], [1.23, 8.52, 3.78], [10.95, 5.18, 10.37], [8.5, 8.65, 10.29], [5.24, 5.9, 7.07], [6.45, 6.77, 9.06], [2.89, 9.36, 7.59], [4.51, 1.81, 5.23], [8.19, 0.61, 10.68], [1.61, 3.92, 8.88], [0.45, 8.89, 6.21], [5.81, 9.26, 3.33], [6.45, 4.26, 10.58], [9.07, 1.48, 2.14], [6.76, 9.3, 8.31], [8.38, 4.31, 1.94], [6.29, 7.29, 0.81], [0.71, 3.83, 5.54], [8.01, 6.03, 6.81], [2.22, 3.22, 3.21], [2.78, 9.17, 1.44], [5.98, 10.05, 0.32], [3.66, 0.92, 7.8], [6.24, 0.49, 6.99], [0.26, 8.71, 1.39], [0.97, 3.25, 0.53], [4.1, 3.54, 8.1], [9.27, 3.2, 10.69]], "Pb": [[3.56, 9.89, 3.38], [8.36, 0.26, 6.42], [2.27, 4.86, 6.9], [10.36, 6.67, 8.63], [1.18, 10.74, 7.52], [2.66, 7.84, 5.84], [9.51, 10.33, 9.39], [9.34, 7.69, 1.14], [0.94, 1.86, 4.31]], "Si": [[10.97, 8.62, 4.71], [8.98, 0.3, 1.06], [5.53, 5.14, 5.64]]}}, "density": {"method": "The volume that VASP's r²SCAN+rVV10 gave after the learned potential's quench.", "known_error": "It was 4% from the measured density (root mean square) in 45 oxide glasses and dense films.", "g_per_cm3": 8.86}, "thermal_conductivity": {"method": "Calculated by the harmonic theory of Allen and Feldman, in r²SCAN+rVV10 without spin, by our plane-wave PAW DFT code. That relaxed the cell's atoms again at its volume, to 0.003 eV/Å, and found its force constants by perturbation theory, at 500 eV and Γ. They were interpolated to 4×4×4 wavevectors, with the long-ranged forces of the Born charges. A mode's diffusivity sums its couplings to the others by the heat flux, and we gave that sum's delta function a Gaussian's standard deviation of 1.1 meV, which is four spacings of the lower half of the modes. The modes have Bose–Einstein statistics, and the structure is frozen at every temperature. Anharmonicity, the long free paths of sound waves, any electrons' heat and a film's interfaces are left out.", "known_error": "It usually reads low, and it failed its check on films. For about 55 bulk oxide glasses at room temperature, it gave a median 0.8 of the measured value, and 0.65 to 1.1 for eight in ten. About a quarter of those were measured as diffusivities, which we multiplied by our own heat capacities. For 19 oxide and nitride films the median was 0.8 too, but that range was 0.5 to 1.6, and it predicted the changes between one laboratory's films no better than assuming none. In–Zn and In–Ga–Zn oxides read 0.45 to 0.75, and no oxide of Hf or Zr could be checked. Other temperatures are nearly unchecked, and the cold values can be much lower still, as Si₃N₄'s was at 100 K.", "cautions": ["Some of these results are doubtful; see the notes after them."], "at_300_k_w_per_m_k": 0.641, "along_x_y_and_z_at_300_k_w_per_m_k": [0.622, 0.639, 0.661], "by_temperature_w_per_m_k": {"100 K": 0.328, "150 K": 0.444, "200 K": 0.532, "250 K": 0.596, "300 K": 0.641, "400 K": 0.697, "500 K": 0.727, "600 K": 0.746}, "notes_on_the_results": {"cautions": ["In this cell, some interpolated modes away from Γ are imaginary, and are left out."]}}, "dielectric_response": {"method": "Perturbation theory in r²SCAN+rVV10 by our DFT code, on a shifted 2×2×2 mesh, with the ions' part from the harmonic modes at Γ. One soft mode can dominate that part in a cell.", "known_error": "These weren't themselves checked against measurements. In 356 oxide cells both constants were a median 2% above those of a method in VASP, whose static constant erred by about 25% against measured oxides. That one was 1.6 to 1.8 times too high for five of nine films with much La or Zr, and only 0.4 to 0.6 of the four highest measured constants, those of Nb₂O₅, SrTa₂O₆, LaLuO₃ and a bismuth borate.", "electronic_dielectric_constant": 4.52, "static_dielectric_constant": 21.8, "mean_born_charges_e": {"Hf": 4.96, "O": -2.5, "Pb": 3.08, "Si": 3.59}}, "run_times": ["r²SCAN+rVV10 relaxation, perturbation theory with a field and Allen–Feldman sums in our DFT code (99 atoms): 793 s on 16 vCPUs (AMD EPYC)."]}